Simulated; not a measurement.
{"formula": "Li4TiF7", "space_group": "Imm2", "property": "effective masses", "method": {"name": "r²SCAN+U without spin–orbit coupling or phonons, as the bare bands' conductivity masses, averaged over each edge's carriers at 300 K", "program": "The DFT code and BoltzTraP2 26.3.1"}, "notes": ["A carrier's mass is the harmonic mean over directions.", "The distance to the next band is the least at one k-point, among the states within 0.1 eV of the edge.", "A density-of-states mass is that of one band with both spins which would hold as many carriers.", "The moments are held in their order, which a real crystal may have lost at 300 K. Another order, even of nearly the same energy, can halve or double a heavy mass.", "Values are capped at 50 mₑ. A heavier mass is only rough, and the interpolation's noise can make it far too light.", "These masses can depend strongly on the U, and with the same U two codes differed by a quarter in one of our tests. Real carriers in such a crystal may hop as small polarons, which are left out.", "Coordinates of k are in the reciprocal axes of the conventional cell.", "The remaining notes are on the crystal's structure and ground state.", "In our tests on five chlorides and bromides, the gap in r²SCAN with a U was up to 1.5 eV too narrow. We have tested no fluoride, whose gap may be several eV too narrow.", "r²SCAN+U can choose the wrong magnetic order, or give one to a crystal that really has none.", "A U can give moments to a compound with one d electron that really has none, as it does the metal SrVO₃, and VO₂, whose ions really pair.", "With a U, an order of the d orbitals can distort a crystal far more than it really does."], "caution": "Some of these results are doubtful; see the notes after them.", "structure": {"cell": {"a": 5.836, "b": 5.923, "c": 8.374}, "sites": [["Li", "4c", 0.2524, 0, 0], ["Li", "4d", 0, 0.2493, 0.2532], ["Ti", "2a", 0, 0, 0.6275], ["F", "2a", 0, 0, 0.3859], ["F", "2a", 0, 0, 0.8686], ["F", "2b", 0, 0.5, 0.3736], ["F", "8e", 0.2354, 0.2419, 0.627]], "relaxed_in": "r²SCAN+U (U = 1.4 eV on Ti)", "starting_structure": "a calculated one, made by putting other elements into a structure from the Materials Project or the Crystallography Open Database and relaxing it with the learned potential PET-OMat"}, "values": {"electron_mass_mₑ": 38, "electron_masses_by_direction_mₑ": {"along a": 24, "along b": 40, "along c": "over 50"}, "electron_density_of_states_mass_mₑ": 13, "effective_density_of_conduction_states_at_300_K_per_cm3": 1.1e+21, "conduction_bottom_at": "zone-boundary point k = (0, 0, 1)", "distance_to_the_next_conduction_band_of_its_spin_eV": 0.0, "distance_to_the_conduction_bottom_of_the_other_spin_eV": 0.68, "hole_mass_mₑ": "over 50", "hole_masses_by_direction_mₑ": {"along c": 38, "along b": "over 50", "along a": "over 50"}, "hole_density_of_states_mass_mₑ": 14, "effective_density_of_valence_states_at_300_K_per_cm3": 1.3e+21, "valence_top_at": "zone-boundary point k = (0, 0, 1)", "distance_to_the_next_valence_band_of_its_spin_eV": "over 3", "distance_to_the_valence_top_of_the_other_spin_eV": "over 3"}, "ground_state": {"method": "r²SCAN+U", "program": "dft", "energy_above_hull_meV_per_atom": 27, "magnetic_order": "ferromagnetic", "kind_of_order_is_decided_in_this_method": false}, "notes_on_the_results": {"notes": ["Electrons, whose edge lies at the zone-boundary point k = (0, 0, 1): 23.6 mₑ along a, 40.1 along b and 88 along c, with a harmonic mean of 38.1. Their density-of-states mass, that of one band with both spins which would hold as many carriers as all their valleys do, is 12.6 mₑ. At the edge's own wavevector, the next band of its spin lies 0.13 eV higher. Among the states within 0.1 eV of the edge, that vertical distance falls to zero. The other spin's edge lies about 0.68 eV higher.", "Holes, whose edge lies at the zone-boundary point k = (0, 0, 1): 38.5 mₑ along c, 77 along b and 84 along a, with a harmonic mean of 59. Their density-of-states mass, that of one band with both spins which would hold as many carriers as all their valleys do, is 14.2 mₑ. At the edge's own wavevector, the next band of its spin lies 4.56 eV lower. Among the states within 0.1 eV of the edge, that vertical distance falls to about 4.34 eV. The other spin's edge lies about 4.39 eV lower.", "The remaining notes are on the crystal's structure and ground state.", "The crystal's relaxation began in space group F-43m with 12 atoms in the primitive cell, and didn't keep that symmetry.", "The magnetic order is undecided, since the lowest states are too close to rank with confidence.", "The gap depends on the order: in r²SCAN+U and on the same k-points, another state, with opposed spins and no net moment, has a gap that is 0.06 eV wider."], "on_the_method": {"known_error": "We have no test on magnets or on bands as narrow as its electrons' and holes', whose masses depend strongly on the functional and the U, and whose real carriers often hop as small polarons."}}, "run_times": {"this_property": ["r²SCAN+U single point with band energies, 4 runs (12 atoms, 320 k-points, spin-polarised): from 14 s (bands at 28 k-points) to 37 s (bands at 320 k-points) on 16 vCPUs (Intel Xeon), summing to 96 s.", "BoltzTraP2, band interpolation and Boltzmann transport (12 atoms, 3 bands, 64 irreducible k-points): 5 s on 4 vCPUs (AMD EPYC).", "Together these used 26 vCPU-minutes."]}}